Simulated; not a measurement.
{"formula": "Pd5Au6In", "space_group": "Cmmm", "property": "plasma frequency and Fermi velocity", "method": {"name": "r²SCAN", "program": "The DFT code and BoltzTraP2 26.3.1", "known_error": "In our tests on 28 metals, its plasma frequencies missed the measured ones by 13% in the median and were mostly too high, most of all in the magnets Fe and FeSn, at 1.7 and 2.6 times the measured."}, "notes": ["BoltzTraP2 interpolated the bands from 1224 irreducible k-points. The sums over the Fermi surface are at 300 K, without spin–orbit coupling. The plasma frequency is Drude's, unscreened. All electrons are taken to have one mean free path λ, which isn't calculated. Correlations that make electrons heavier are left out."], "values": {"plasma_frequency_eV": 5.63, "rms_fermi_velocity_1e5_m_per_s": 7.35, "resistivity_times_mean_free_path_1e-16_ohm_m2": 12.4, "lowest_plasma_frequency_eV": 5.62, "highest_plasma_frequency_eV": 5.65, "resistivity_times_mean_free_path_along_best_axis_1e-16_ohm_m2": 12.0, "resistivity_times_mean_free_path_along_worst_axis_1e-16_ohm_m2": 13.1}, "structure": {"cell": {"a": 4.109, "b": 12.23, "c": 7.91}, "sites": [["Pd", "2a", 0, 0, 0], ["Pd", "4i", 0, 0.3325, 0], ["Pd", "4j", 0, 0.3378, 0.5], ["Au", "4l", 0, 0.5, 0.2399], ["Au", "8n", 0, 0.1687, 0.2473], ["In", "2d", 0, 0, 0.5]], "relaxed_in": "r²SCAN", "starting_structure": "a calculated one from the Alexandria database"}, "ground_state": {"method": "r²SCAN", "program": "dft", "energy_above_hull_meV_per_atom": 40, "magnetic_order": "none"}, "notes_on_the_results": {"notes": ["The plasma frequency is 5.65 eV along b, 5.62 along a and 5.62 along c, with a root mean square of 5.63. On their own k-mesh, these sums have 0.37 states per eV and atom at the Fermi level.", "The resistivity times λ is 12.0 × 10⁻¹⁶ Ω m² along b, 12.3 along a and 13.1 along c, with a harmonic mean of 12.4."]}, "run_times": {"this_property": ["r²SCAN single point with band energies, 8 runs (12 atoms, 240 k-points): from 13 s (bands at 201 k-points) to 50 s (bands at 320 k-points) on 16 vCPUs, summing to 3.6 min.", "BoltzTraP2, band interpolation and Boltzmann transport, 4 runs (12 atoms, 8 bands): from 8 s (81 irreducible k-points) to 18 s (1,224 irreducible k-points) on 4 vCPUs (AMD EPYC), summing to 45 s.", "Together these used 61 vCPU-minutes."]}}